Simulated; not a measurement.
{"formula": "AlPO4", "space_group": "P-1", "property": "band gap", "method": {"name": "HSE06, without phonons or spin–orbit coupling, but for the values that name the coupling", "program": "dft"}, "caution": "The crystal's structure or ground state is in some doubt; see the notes after the results.", "structure": {"cell": {"a": 5.17, "b": 12.662, "c": 12.691, "alpha": 117.52, "beta": 91.52, "gamma": 92.26}, "sites": [["Al", "2i", 0.2061, 0.378, 0.3579], ["Al", "2i", 0.2078, 0.4206, 0.8426], ["Al", "2i", 0.2171, 0.8674, 0.0143], ["P", "2i", 0.2692, 0.478, 0.6324], ["P", "2i", 0.296, 0.662, 0.0778], ["P", "2i", 0.2958, 0.1447, 0.1295], ["O", "2i", 0.0886, 0.5814, 0.6782], ["O", "2i", 0.1028, 0.6324, 0.1506], ["O", "2i", 0.0983, 0.1611, 0.0469], ["O", "2i", 0.2012, 0.3933, 0.5013], ["O", "2i", 0.2395, 0.4074, 0.7016], ["O", "2i", 0.2527, 0.2309, 0.2588], ["O", "2i", 0.2574, 0.5711, 0.9459], ["O", "2i", 0.2573, 0.7862, 0.0916], ["O", "2i", 0.2675, 0.018, 0.1146], ["O", "2i", 0.4325, 0.83, 0.9009], ["O", "2i", 0.43, 0.3397, 0.8758], ["O", "2i", 0.4507, 0.4724, 0.3512]], "relaxed_in": "r²SCAN", "starting_structure": "a calculated one from the Materials Project"}, "values": {"band_gap_eV": 7.53, "gap_type": "direct", "valence_top_at": "Γ", "conduction_bottom_at": "Γ", "least_direct_gap_eV": 7.53, "band_gap_with_spin_orbit_eV": 7.53}, "measured": ["Measured on AlPO4 (phase not stated): optical gap 8.1 eV."], "ground_state": {"method": "r²SCAN", "program": "dft", "energy_above_hull_meV_per_atom": 18, "band_gap_eV": 6.49, "magnetic_order": "none"}, "notes_on_the_results": {"notes": ["Spin–orbit coupling doesn't change the gap in r²SCAN on this structure, and so is taken not to change HSE06's.", "The remaining notes are on the crystal's structure and ground state.", "The crystal lies 18 meV per atom above another structure of this formula, a measured one (COD 9010367) in space group P3_121."], "on_the_method": {"known_error": "In our tests on 19 crystals other than halides to which it gave over 6 eV, HSE06 missed the measured gap, mostly an edge of absorption, by 0.65 eV on average, and was usually too narrow."}}, "run_times": {"this_property": ["HSE06 single point with band energies (36 atoms, 12 k-points, bands at 4 k-points): 27 s on 32 vCPUs (AMD EPYC).", "r²SCAN+SOC single point with band energies (36 atoms, 16 k-points, with a search for the band edges over many further k-points): 39 s on 16 vCPUs (AMD EPYC).", "Together these used 25 vCPU-minutes.", "Of these, the runs added for a study of the band edges with spin–orbit coupling (methods run: r²SCAN+SOC) used 10 vCPU-minutes.", "A calculation may also rest on runs that weren't added for it."]}}